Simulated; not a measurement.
{"formula": "HfSe2", "space_group": "P-3m1", "property": "phonon-limited carrier mobility", "of": {"carriers": "holes"}, "method": {"name": "Iterated Boltzmann equation with all phonons and electron–phonon matrix elements in PBEsol at the structure given, dipoles and quadrupoles included, on bands that our own script fitted to HSE06's, with spin–orbit coupling in the bands but not in the permittivities", "program": "ABINIT 10.8.3, and our DFT code for HSE06's bands", "known_error": "It leaves out defects, dopants and two-phonon scattering, and in our tests on ten mobilities it gave 0.7 to 3.2 times the measured value, and typically 1.7 times. None of those ten was across layers, where GaSe's electrons got 5 to 6.5 times their measured mobility."}, "notes": ["The conductivity mass is the harmonic mean over three axes.", "Values without an axis are means over directions.", "The phonon that bends the layers is hard to interpolate, and our own script may have corrected it, which moved that phonon by 15 to 27% in two tests.", "The acoustic phonons' share is that of the resistivity's mean over directions, on the coarser mesh of wavevectors.", "The remaining notes are on the crystal's structure and ground state.", "With spin–orbit coupling a gap in r²SCAN+rVV10 is usually too narrow, so it needn't be nearer the real one than the gap without."], "caution": "Some of these results are doubtful; see the notes after them.", "values": {"drift_mobility_300K_cm2_per_V_s": 88, "drift_mobility_by_axis_300K_cm2_per_V_s": {"a": 110, "c": 40}, "weighted_mobility_300K_cm2_per_V_s": 34, "diffusion_coefficient_300K_cm2_per_s": 2.3, "momentum_relaxation_time_300K_fs": 19, "acoustic_branches_share_of_resistance_to_nearest_5_percent": 0, "conductivity_mass_300K_in_electron_masses": 0.38, "conductivity_mass_by_axis_300K_in_electron_masses": {"a": 0.29, "c": 0.94}, "density_of_states_mass_of_all_valleys_300K_in_electron_masses": 0.53, "effective_density_of_states_300K_1e19_per_cm3": 0.98, "modelled_seebeck_coefficient_at_1e18_per_cm3_300K_microvolt_per_K": 400, "modelled_highest_power_factor_300K_microwatt_per_cm_K2": 6.6, "electronic_permittivity": 10.4, "static_permittivity": 46.5, "highest_phonon_energy_meV": 27}, "structure": {"cell": {"a": 3.752, "c": 6.207}, "sites": [["Hf", "1a", 0, 0, 0], ["Se", "2d", "1/3", "2/3", 0.2511]], "relaxed_in": "r²SCAN+rVV10", "starting_structure": "a calculated one from the Materials Project"}, "ground_state": {"method": "r²SCAN+rVV10", "program": "our DFT code", "energy_above_hull_meV_per_atom": 0, "magnetic_order": "none"}, "notes_on_the_results": {"notes": ["The holes lie in one valley at Γ. The band nearest the gap holds 92% of the holes, and the next bands hold the rest.", "The permittivities are PBEsol's, with its gap widened by 0.73 eV, as much as HSE06 widens it between PBEsol's edges. 1/ε∞ − 1/ε₀, together with the polar phonons' energy, sets how strongly those of long wavelength scatter. At shorter wavelengths the scattering keeps more of PBEsol's own screening.", "The Seebeck coefficient and the power factor are from a model with these carriers alone, in which the conductivity is a power of the energy, fitted to the Boltzmann equation's solution. The power factor is the highest within the doping that the model covers, at about 2 × 10¹⁹ per cm³. The model leaves out scattering by dopants, screening by their carriers, and phonon drag. In our tests on 19 samples of seven crystals, within the doping that it covers, it gave 0.3 to 1.4 times the measured Seebeck coefficients, and typically 0.8 times. It gave 1.2 to 6 times four measured power factors. With a third as many wavevectors the power factor is 20% higher.", "With PBEsol's own bands (conductivity mass 0.35 mₑ) and electronic permittivity (12.8), the mobility would be about 1.2 times as high. With a third as many wavevectors for the carriers, the mobility is 6% higher. That is for the mean. The coarser mesh gives 120 in the basal plane and 39 along c.", "So large a static permittivity rests on soft harmonic phonons, in a functional that didn't relax the structure, and may be far off. Seven such crystals got 0.5 to 4.7 times their measured values, and typically 1.2 times.", "The remaining notes are on the crystal's structure and ground state.", "At its size, the gap in r²SCAN+rVV10 is typically 20 to 40% too narrow, by our tests, and can be under half the real one."]}, "run_times": {"this_property": ["ABINIT, PBEsol search for band valleys with its ground state (3 atoms, bands with spin–orbit coupling): 1.8 min on 32 vCPUs (AMD EPYC).", "ABINIT, PBEsol DFPT electron–phonon coupling with its ground state and iterative Boltzmann mobilities (3 atoms, 48-point q-mesh, k-meshes up to 76×76×28 near the band edge, bands with spin–orbit coupling): 13 min on 60 vCPUs (AMD EPYC)."]}}